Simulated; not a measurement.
{"formula": "C12H16CaK2N12O16", "space_group": "C2/m", "property": "spin–orbit splittings at the band edges", "method": {"name": "r²SCAN with spin–orbit coupling", "program": "dft", "known_error": "In our tests on 11 semiconductors with no atom heavier than tellurium, r²SCAN's split-off energies were typically 5% under the measured ones (in Carrier and Wei, arXiv:cond-mat/0403409), while its gaps are usually too narrow, and its spin splittings have had only one test against measurement (Sakano et al., arXiv:1205.3005)."}, "notes": ["The bands, and so the gap, were made self-consistent with spin–orbit coupling, with no atom moved.", "The crystal has an inversion, which with time reversal keeps every level twofold, so no band's spins are split.", "Coordinates of k are in the reciprocal axes of the conventional cell.", "The remaining notes are on the crystal's structure and ground state.", "The gap in r²SCAN+rVV10 is typically 20 to 30% too narrow, by our tests."], "values": {"r²SCAN_gap_without_the_coupling_eV": 5.08, "r²SCAN_gap_with_the_coupling_eV": 5.08, "valence_top_at": "near k = (0.33, 0, −0.25)", "conduction_bottom_at": "zone-boundary point k = (0, 1, 0)", "valence_spin_splitting_meV": 0, "valence_spin_splitting_coefficient_α_eV_Å": 0, "conduction_spin_splitting_meV": 0, "conduction_spin_splitting_coefficient_α_eV_Å": 0}, "structure": {"cell": {"a": 10.487, "b": 16.267, "c": 6.841, "beta": 97.97}, "sites": [["K", "4i", 0.3602, 0, 0.2213], ["Ca", "2a", 0, 0, 0], ["C", "4g", 0, 0.3208, 0], ["C", "4h", 0, 0.3141, 0.5], ["C", "8j", 0.1024, 0.1832, 0.5909], ["C", "8j", 0.1032, 0.1901, 0.0906], ["O", "4g", 0, 0.3962, 0], ["O", "4h", 0, 0.3894, 0.5], ["O", "4i", 0.1058, 0, 0.3318], ["O", "4i", 0.1923, 0, 0.8579], ["O", "8j", 0.1997, 0.1476, 0.676], ["O", "8j", 0.1999, 0.1538, 0.1748], ["N", "4g", 0, 0.1489, 0], ["N", "4h", 0, 0.1414, 0.5], ["N", "8j", 0.1009, 0.2681, 0.59], ["N", "8j", 0.1005, 0.2751, 0.0911], ["H", "8j", 0.0753, 0.0482, 0.398], ["H", "8j", 0.1787, 0.2986, 0.6681], ["H", "8j", 0.1776, 0.306, 0.1687], ["H", "8j", 0.2018, 0.0487, 0.7766]], "relaxed_in": "r²SCAN+rVV10", "starting_structure": "a measured one from the Crystallography Open Database"}, "ground_state": {"method": "r²SCAN+rVV10", "program": "dft", "energy_above_hull_meV_per_atom": 6, "magnetic_order": "none"}, "notes_on_the_results": {"notes": ["Without the coupling, neither edge is a threefold level that lies clear of the other bands, so no split-off energy is given."]}, "run_times": {"this_property": ["r²SCAN single point, 2 runs (59 atoms): 14 s (24 k-points) and 21 s (80 k-points) on 16 vCPUs (AMD EPYC).", "r²SCAN single point with band energies, 2 runs (59 atoms, 24 k-points): 17 s (bands at 32 k-points) and 22 s (bands at 51 k-points) on 16 vCPUs (AMD EPYC).", "r²SCAN+SOC single point with band energies (59 atoms, 24 k-points, with a search for the band edges over many further k-points): 44 s on 16 vCPUs (AMD EPYC).", "Together these used 31 vCPU-minutes."]}}